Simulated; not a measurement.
{"material": "amorphous Nb₆₃Ti₃₇ oxide", "nominal_atomic_percent": {"Nb": 19.0, "O": 69.83, "Ti": 11.16}, "how_its_cells_were_made": "The learned potential PET-MAD-S 1.6 cooled 6 melts of about 98 atoms (starting temperature 3300 to 3600 K) at 73 to 80 K/ps, with its pressure corrected to DFT's, to 45% of their starting temperature, and then to 300 K in a few ps. VASP, in r²SCAN+rVV10 without spin, then relaxed each glass's atoms and volume at 0 K. Springs kept the hot anions from pairing. So fast a quench leaves more disorder than a real glass has, and the composition may really crystallise or unmix.", "cell": "Number 2 of 6. One cell's values scatter about the glass's.", "atoms_in_the_cell": {"Nb": 20, "O": 72, "Ti": 11}, "structure": {"method": "A learned potential's quench, last relaxed in r²SCAN+rVV10 by our DFT code.", "cubic_cell_side_angstrom": 11.268, "positions_angstrom": {"Nb": [[2.47, 0.71, 3.07], [5.47, 8.47, 1.85], [0.68, 8.55, 7.16], [6.71, 4.4, 4.06], [2.3, 6.91, 10.12], [5.87, 1.49, 6.41], [1.57, 8.87, 1.2], [8.08, 7.68, 4.0], [5.42, 6.67, 10.06], [5.18, 0.45, 0.38], [5.78, 10.25, 8.73], [11.21, 2.68, 1.29], [8.84, 5.35, 0.69], [9.97, 4.42, 3.69], [8.04, 5.63, 8.83], [3.6, 3.52, 5.36], [11.21, 7.41, 4.2], [8.94, 9.7, 8.94], [9.32, 2.99, 6.69], [11.17, 11.22, 5.7]], "O": [[0.83, 4.28, 7.73], [6.04, 3.57, 2.45], [5.08, 6.73, 6.37], [8.34, 3.74, 4.79], [8.29, 4.56, 7.31], [7.96, 1.52, 6.47], [1.12, 10.45, 6.96], [7.08, 9.98, 9.92], [0.64, 6.78, 6.09], [6.07, 11.21, 5.39], [11.08, 9.33, 0.99], [5.43, 10.38, 1.7], [4.52, 10.92, 10.11], [9.65, 6.9, 1.09], [3.25, 4.44, 1.69], [8.46, 3.35, 0.38], [9.66, 10.43, 6.86], [8.15, 7.32, 8.4], [4.69, 9.66, 7.07], [10.27, 2.64, 3.25], [10.75, 1.59, 6.33], [0.92, 5.84, 9.72], [3.79, 6.42, 8.86], [0.92, 0.42, 4.13], [2.05, 8.74, 10.58], [2.21, 7.99, 8.08], [6.99, 0.82, 0.23], [6.78, 6.27, 4.48], [10.32, 1.08, 1.22], [7.43, 8.07, 2.25], [9.43, 11.25, 4.5], [5.33, 8.24, 8.88], [9.61, 5.16, 10.0], [10.63, 8.54, 8.38], [3.0, 4.99, 6.38], [6.15, 5.34, 8.91], [7.76, 1.64, 2.66], [9.97, 3.01, 8.41], [3.55, 8.36, 1.74], [1.79, 3.37, 5.01], [4.75, 4.83, 4.37], [10.54, 4.08, 5.65], [7.31, 5.93, 10.98], [7.39, 10.11, 7.55], [7.86, 9.05, 5.17], [3.97, 6.23, 11.19], [0.33, 5.48, 3.86], [5.87, 8.05, 0.11], [1.75, 6.8, 0.83], [1.1, 8.09, 2.96], [2.93, 6.43, 3.75], [5.09, 6.58, 2.48], [11.23, 9.02, 5.32], [1.49, 2.25, 2.12], [6.01, 3.16, 5.45], [9.58, 11.19, 9.42], [8.64, 10.4, 1.9], [2.09, 10.6, 1.87], [4.0, 2.01, 6.47], [5.84, 0.91, 8.17], [3.74, 2.33, 3.64], [8.26, 5.01, 2.63], [9.06, 8.78, 10.67], [0.4, 3.14, 10.73], [9.42, 6.41, 4.63], [10.55, 4.51, 1.62], [3.72, 1.19, 1.48], [3.51, 10.95, 4.28], [9.78, 8.34, 3.22], [5.39, 8.6, 4.02], [5.31, 2.53, 0.39], [3.37, 8.29, 5.54]], "Ti": [[4.49, 9.74, 5.18], [8.17, 10.75, 5.91], [4.56, 6.81, 4.53], [7.15, 2.45, 1.12], [4.08, 7.76, 7.38], [11.17, 4.18, 9.34], [9.22, 0.6, 2.69], [1.13, 4.85, 6.08], [4.25, 3.03, 1.94], [3.25, 6.29, 1.97], [9.3, 8.83, 1.14]]}}, "density": {"method": "The volume that VASP's r²SCAN+rVV10 gave after the learned potential's quench.", "known_error": "It was 4% from the measured density (root mean square) in 45 oxide glasses and dense films.", "g_per_cm3": 4.1}, "thermal_conductivity": {"method": "Calculated by the harmonic theory of Allen and Feldman, in r²SCAN+rVV10 without spin, by our plane-wave PAW DFT code. That relaxed the cell's atoms again at its volume, to 0.003 eV/Å, and found its force constants by perturbation theory, at 500 eV and Γ. They were interpolated to 4×4×4 wavevectors, with the long-ranged forces of the Born charges. A mode's diffusivity sums its couplings to the others by the heat flux, and we gave that sum's delta function a Gaussian's standard deviation of 1.1 meV, which is four spacings of the lower half of the modes. The modes have Bose–Einstein statistics, and the structure is frozen at every temperature. Anharmonicity, the long free paths of sound waves, any electrons' heat and a film's interfaces are left out.", "known_error": "It usually reads low, and it failed its check on films. For about 55 bulk oxide glasses at room temperature, it gave a median 0.8 of the measured value, and 0.65 to 1.1 for eight in ten. About a quarter of those were measured as diffusivities, which we multiplied by our own heat capacities. For 19 oxide and nitride films the median was 0.8 too, but that range was 0.5 to 1.6, and it predicted the changes between one laboratory's films no better than assuming none. In–Zn and In–Ga–Zn oxides read 0.45 to 0.75, and no oxide of Hf or Zr could be checked. Other temperatures are nearly unchecked, and the cold values can be much lower still, as Si₃N₄'s was at 100 K.", "at_300_k_w_per_m_k": 0.803, "along_x_y_and_z_at_300_k_w_per_m_k": [0.78, 0.806, 0.824], "by_temperature_w_per_m_k": {"100 K": 0.399, "150 K": 0.553, "200 K": 0.664, "250 K": 0.744, "300 K": 0.803, "400 K": 0.88, "500 K": 0.924, "600 K": 0.951}}, "dielectric_response": {"method": "Perturbation theory in r²SCAN+rVV10 by our DFT code, on a shifted 2×2×2 mesh, with the ions' part from the harmonic modes at Γ. One soft mode can dominate that part in a cell.", "known_error": "These weren't themselves checked against measurements. In 356 oxide cells both constants were a median 2% above those of a method in VASP, whose static constant erred by about 25% against measured oxides. That one was 1.6 to 1.8 times too high for five of nine films with much La or Zr, and only 0.4 to 0.6 of the four highest measured constants, those of Nb₂O₅, SrTa₂O₆, LaLuO₃ and a bismuth borate.", "electronic_dielectric_constant": 4.65, "static_dielectric_constant": 22.5, "mean_born_charges_e": {"Nb": 6.13, "O": -2.48, "Ti": 5.09}}, "run_times": ["r²SCAN+rVV10 relaxation, perturbation theory with a field and Allen–Feldman sums in our DFT code (103 atoms): 726 s on 16 vCPUs (Intel Xeon)."]}